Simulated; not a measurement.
{"formula": "CsI", "space_group": "Pm-3m", "property": "the elastic constants, and the bulk, shear and Young's moduli", "method": {"name": "small strains, starting from the crystal as relaxed in vdW-DF2", "program": "VASP 6.6.1", "run_in": "vdW-DF2", "as_run": ["VASP strained the relaxed crystal, in vdW-DF2."], "in_general": "The cell is strained slightly along each independent direction, its atoms are relaxed, and the elastic constants are read from the stresses, in the ground state's own method and magnetic order. The moduli are Hill's means for a dense polycrystal at 0 K. They say how a perfect crystal gives at first, and nothing of when it yields or breaks. Our DFT code, VASP or ABINIT gives the forces and stresses, and our own scripts fit the constants to them. Outside our DFT code they also relax the atoms, and they correct VASP's stress for its cutoff."}, "notes": ["VASP strained the relaxed crystal, in vdW-DF2."], "values": {"bulk_modulus_in_GPa": 12, "shear_modulus_in_GPa": 7, "Young's_modulus_in_GPa": 18}, "structure": {"cell": {"a": 4.692}, "sites": [["Cs", "1a", 0, 0, 0], ["I", "1b", 0.5, 0.5, 0.5]], "relaxed_in": "vdW-DF2", "starting_structure": "a measured one from the Crystallography Open Database"}, "notes_on_the_results": {"notes": ["Elastic constants in GPa (atoms relaxed under strains of about 1%): C₁₁ = 23.9, C₁₂ = 6.8, C₄₄ = 6.0.", "A polycrystal, by Hill's mean: bulk modulus 12.5 GPa, shear modulus 6.9 GPa, Young's modulus 17.6 GPa, Poisson's ratio 0.27."]}, "run_times": {"this_calculation": ["The learned potential PET-OMat, finite-difference Hessian to precondition DFT's relaxation, 2 runs (2 atoms): 1 s each on 4 vCPUs.", "VASP, vdW-DF2 relaxation in a fixed cell for the elastic constants, 2 runs (2 atoms, 256 k-points, 1 step): 19 to 46 s each on 16 vCPUs (AMD EPYC).", "Together these used 17 vCPU-minutes."]}}